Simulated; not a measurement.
{"formula": "Ba2InO3F", "space_group": "P4/nmm", "property": "quasiparticle band gap", "method": {"name": "G₀W₀ from r²SCAN, without phonons or spin–orbit coupling, but for the values that name the coupling", "program": "dft", "known_error": "In our tests on 25 oxides such as SnO₂, CaO and LaAlO₃, G₀W₀ from r²SCAN missed 12 measured band gaps by 0.4 eV on average, either way, and lay 0.3 above 13 edges of absorption."}, "notes": ["For the gap with spin–orbit coupling, each band edge is moved as the coupling moves it in r²SCAN.", "Excitons absorb light below this gap: by some tens of meV in a covalent semiconductor, by up to several tenths of an eV in an oxide, and by 1 to 4 eV where molecular ions or separate groups, such as NO₂⁻ or VO₄³⁻, hold them.", "The DFT code gives the quasiparticle levels, and our own scripts extrapolate them in plane waves and k-points and interpolate them onto a denser mesh of k-points."], "values": {"band_gap_eV": 4.23, "gap_type": "indirect", "valence_top_at": "M", "conduction_bottom_at": "Γ", "least_direct_gap_eV": 4.96, "least_direct_gap_at": "Γ", "numerical_error_eV": 0.09, "quasiparticle_weight_at_valence_top": 0.78, "quasiparticle_weight_at_conduction_bottom": 0.84, "gap_between_the_same_states_in_r²SCAN_eV": 2.83, "gap_between_the_same_states_with_bare_exchange_eV": 11.1, "band_gap_with_spin_orbit_eV": 4.23, "least_direct_gap_with_spin_orbit_eV": 4.91}, "measured": ["Measured: band gap 4.28 eV (powder, diffuse reflectance)."], "structure": {"origin_choice": 2, "cell": {"a": 4.178, "c": 13.923}, "sites": [["Ba", "2c", 0.25, 0.25, 0.1021], ["Ba", "2c", 0.25, 0.25, 0.3801], ["In", "2c", 0.25, 0.25, 0.7663], ["O", "2c", 0.25, 0.25, 0.9179], ["O", "4f", 0.75, 0.25, 0.2591], ["F", "2c", 0.25, 0.25, 0.5743]], "relaxed_in": "r²SCAN", "starting_structure": "a calculated one from the Materials Project"}, "ground_state": {"method": "r²SCAN", "program": "dft", "energy_above_hull_meV_per_atom": 0, "band_gap_eV": 2.83, "magnetic_order": "none"}, "notes_on_the_results": {"notes": ["On 36 k-points, with the screening and the empty bands cut off at 100 eV, G₀W₀'s gap is an unconverged 3.78 eV. Extrapolating the mesh, from 16 and 36 points, changes that by −0.01 eV. Extrapolating the basis, by runs with harder PAW files and cutoffs of up to 260 eV on a coarser mesh, and by a remainder that is fitted to higher cutoffs in small cells, changes it by +0.46 eV. The numerical error is about ±0.09 eV, mostly from the basis.", "Spin–orbit coupling changes r²SCAN's gap by under 0.02 eV."]}, "run_times": {"this_property": ["G₀W₀@r²SCAN quasiparticle energies with their ground state, 4 runs (14 atoms): from 16 s (4 k-points, 610 bands, 100 eV screening cutoff) to 99 s (4 k-points, 1,236 bands, 165 eV screening cutoff) on 4 vCPUs (AMD EPYC), summing to 3.1 min.", "G₀W₀@r²SCAN quasiparticle energies with their ground state, 2 runs (14 atoms): 19 s (36 k-points, 610 bands, 100 eV screening cutoff) and 56 s (4 k-points, 2,380 bands, 260 eV screening cutoff) on 16 vCPUs (AMD EPYC).", "r²SCAN single point with band energies (14 atoms, 36 k-points, bands at 10 k-points): 9 s on 4 vCPUs (AMD EPYC).", "r²SCAN+SOC single point with band energies (14 atoms, 36 k-points, with a search for the band edges over many further k-points): 17 s on 16 vCPUs (AMD EPYC).", "Together these used 38 vCPU-minutes."]}}